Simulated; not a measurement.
{"formula": "Na2MgSe2", "space_group": "Ibam", "property": "effective masses", "method": {"name": "r²SCAN+rVV10 without spin–orbit coupling or phonons, as the bare bands' conductivity masses, averaged over each edge's carriers at 300 K", "program": "The DFT code and BoltzTraP2 26.3.1", "known_error": "In our tests against HSE06 with spin–orbit coupling, r²SCAN's mean masses were 8% off for the electrons of 12 semiconductors and 13% off for the holes of nine, which were mostly too light."}, "notes": ["A carrier's mass is the harmonic mean over directions.", "The distance to the next band is the least at one k-point, among the states within 0.1 eV of the edge.", "The remaining notes are on the crystal's structure and ground state.", "The gap in r²SCAN+rVV10 is typically 20 to 30% too narrow, by our tests."], "values": {"electron_mass_mₑ": 0.25, "electron_masses_by_direction_mₑ": {"along c": 0.23, "along a": 0.24, "along b": 0.27}, "electron_density_of_states_mass_mₑ": 0.24, "effective_density_of_conduction_states_at_300_K_per_cm3": 3e+18, "conduction_bottom_at": "Γ", "distance_to_the_next_conduction_band_eV": 1.18, "hole_mass_mₑ": 1.5, "hole_masses_by_direction_mₑ": {"along c": 0.77, "along b": 2.0, "along a": 5.5}, "hole_density_of_states_mass_mₑ": 4.0, "effective_density_of_valence_states_at_300_K_per_cm3": 2e+20, "valence_top_at": "Γ", "distance_to_the_next_valence_band_eV": 0.04}, "structure": {"cell": {"a": 6.982, "b": 11.354, "c": 6.284}, "sites": [["Na", "8j", 0.1368, 0.3587, 0], ["Mg", "4a", 0, 0, 0.25], ["Se", "8j", 0.2246, 0.1127, 0]], "relaxed_in": "r²SCAN+rVV10", "starting_structure": "a calculated one, made by putting other elements into a structure from the Materials Project or the Crystallography Open Database and relaxing it with the learned potential PET-OMat"}, "ground_state": {"method": "r²SCAN+rVV10", "program": "dft", "energy_above_hull_meV_per_atom": 31, "magnetic_order": "none"}, "notes_on_the_results": {"notes": ["The remaining notes are on the crystal's structure and ground state.", "The crystal lies 31 meV per atom above another structure of this formula, one from our own calculations in space group P2_1/c."]}, "run_times": {"this_property": ["r²SCAN+rVV10 single point with band energies (10 atoms, 36 k-points, bands at 48 k-points): 16 s on 4 vCPUs (Intel Xeon).", "r²SCAN+rVV10 single point with band energies, 5 runs (10 atoms, 36 k-points): from 5 s (bands at 256 k-points) to 16 s (bands at 320 k-points) on 16 vCPUs, summing to 44 s.", "BoltzTraP2, band interpolation and Boltzmann transport (10 atoms, 5 bands, 668 irreducible k-points): 21 s on 4 vCPUs (Intel Xeon).", "Together these used 14 vCPU-minutes."]}}